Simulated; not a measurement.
{"formula": "C16H14Ag2CuN6", "space_group": "C2/c", "property": "orbital make-up of the electronic states", "method": {"name": "r²SCAN+rVV10, with Löwdin's projections of the states", "program": "our DFT code", "known_error": "In our tests on 61 crystals, our DFT code and VASP agreed within 0.05 eV on a centre and 1 point on a share nine times in ten, but another choice of orbitals often changes a share by 10 to 60% of itself, and typically moves a centre by 0.1 eV, or by 0.3 for an early metal's d and 0.7 for a metal's p."}, "notes": ["Our DFT code projects the states on free atoms' orbitals, made orthogonal by Löwdin's method, and our own script averages over energy, so counts and shares are approximate.", "A shell's centre is the mean energy of the middle 80% of its filled states, over all its element's atoms, and its marks are the means around their 10% and 90% points. Its count includes its share of the bonds, so a formally empty shell has one too.", "What a shell has below the lowest energy that is counted, as in the 2s bands of N, O and F, is left out, so its count can be short.", "Energies are from the valence-band top, and states are counted down to −12 eV. A shell may have gaps between its marks, so its centre is a mean and needn't be a level. Weight in a distant band can pull a mark far out, and the centre too.", "The shares of the highest filled and the lowest empty state are means over any states that are degenerate with them. Those within 0.3 eV can differ, since a flatter band nearby can outweigh that state.", "The rest of the states lies in shells that aren't named, such as most elements' outer s, or in no orbital, as between the atoms. Most metals' empty p shells aren't projected on, so their neighbours' counts and shares take in part of that weight.", "The remaining notes are on the crystal's structure and ground state.", "Without a U, the gap in r²SCAN+rVV10 of a compound with moments on an open d shell can be several times too narrow.", "r²SCAN+rVV10 can choose the wrong magnetic order, or give one to a crystal that really has none."], "caution": "The crystal's structure or ground state is in some doubt; see the notes after the results.", "values": {"filled_shells": {"Cu 3d": {"electrons_per_atom": 9.3, "centre_eV": -2.6, "lower_mark_eV": -5.4, "upper_mark_eV": -1.0}, "Ag 4d": {"electrons_per_atom": 9.7, "centre_eV": -3.18, "lower_mark_eV": -5.2, "upper_mark_eV": -1.9}, "C 2p": {"electrons_per_atom": 2.8, "centre_eV": -4.77, "lower_mark_eV": -8.9, "upper_mark_eV": -1.8}, "N 2p": {"electrons_per_atom": 3.7, "centre_eV": -4.19, "lower_mark_eV": -8.2, "upper_mark_eV": -1.9}, "H 1s": {"electrons_per_atom": 0.7, "centre_eV": -5.78, "lower_mark_eV": -9.9, "upper_mark_eV": -3.3}}, "shares_within_0.3_eV_of_the_valence_band_top_percent": {"Ag 4d": 44, "C 2p": 15, "N 2p": 6, "Cu 3d": 2, "the rest": 33}, "shares_within_0.3_eV_of_the_conduction_band_bottom_percent": {"Cu 3d": 58, "N 2p": 22, "C 2p": 3, "H 1s": 2, "the rest": 14}, "shares_of_the_highest_filled_state_percent": {"Ag 4d": 45, "C 2p": 15, "N 2p": 5, "Cu 3d": 3, "the rest": 32}, "shares_of_the_lowest_empty_state_percent": {"Cu 3d": 59, "N 2p": 22, "C 2p": 3, "H 1s": 3, "the rest": 13}, "other_spins_edge_below_the_valence_band_top_eV": 0.01, "other_spins_edge_above_the_conduction_band_bottom_eV": 1.63, "top_and_bottom_have_opposite_spins": false}, "structure": {"cell": {"a": 11.252, "b": 17.668, "c": 9.468, "beta": 107.55}, "sites": [["Cu", "4e", 0, 0.0749, 0.25], ["Ag", "4c", 0.25, 0.25, 0], ["Ag", "4e", 0, 0.7833, 0.25], ["C", "4e", 0, 0.6684, 0.25], ["C", "4e", 0, 0.8987, 0.25], ["C", "8f", 0.0891, 0.4008, 0.1255], ["C", "8f", 0.1598, 0.1822, 0.1082], ["C", "8f", 0.1706, 0.1469, 0.5091], ["C", "8f", 0.183, 0.0173, 0.5303], ["C", "8f", 0.1851, 0.4074, 0.2731], ["C", "8f", 0.2268, 0.478, 0.3334], ["C", "8f", 0.2391, 0.344, 0.3558], ["N", "4e", 0, 0.6026, 0.25], ["N", "4e", 0, 0.9644, 0.25], ["N", "8f", 0.1068, 0.1441, 0.1687], ["N", "8f", 0.1322, 0.0786, 0.4519], ["H", "8f", 0.0219, 0.447, 0.1077], ["H", "8f", 0.0398, 0.3468, 0.1121], ["H", "8f", 0.1323, 0.4044, 0.0364], ["H", "8f", 0.1267, 0.1952, 0.4436], ["H", "8f", 0.1494, 0.0369, 0.9818], ["H", "8f", 0.1875, 0.4704, 0.7765], ["H", "8f", 0.2116, 0.2874, 0.3149]], "relaxed_in": "r²SCAN+rVV10", "starting_structure": "a measured one from the Crystallography Open Database"}, "ground_state": {"method": "r²SCAN+rVV10", "program": "our DFT code", "energy_above_hull_meV_per_atom": 278, "magnetic_order": "ferromagnetic", "kind_of_order_is_decided_in_this_method": false}, "notes_on_the_results": {"notes": ["The remaining notes are on the crystal's structure and ground state.", "Its volume ends 6% smaller than in the measured structure from which it began.", "The magnetic order is undecided, since the lowest states are too close to rank with confidence."]}, "run_times": {"this_property": ["Our DFT code, r²SCAN+rVV10 single point with density of states (78 atoms, 3×3×3 k-mesh, 6×6×6 k-mesh for the density of states, spin-polarised): 9.3 min on 16 vCPUs (AMD EPYC)."]}}